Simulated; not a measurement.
{"formula": "NiRh2Te4", "space_group": "C2/m", "property": "orbital make-up of the electronic states", "method": {"name": "r²SCAN, with Löwdin's projections of the states", "program": "our DFT code", "known_error": "In our tests on 61 crystals, our DFT code and VASP agreed within 0.05 eV on a centre and 1 point on a share nine times in ten, but another choice of orbitals often changes a share by 10 to 60% of itself, and typically moves a centre by 0.1 eV, or by 0.3 for an early metal's d and 0.7 for a metal's p."}, "notes": ["Our DFT code projects the states on free atoms' orbitals, made orthogonal by Löwdin's method, and our own script averages over energy, so counts and shares are approximate.", "A shell's centre is the mean energy of the middle 80% of its filled states, over all its element's atoms, and its marks are the means around their 10% and 90% points. Its count includes its share of the bonds, so a formally empty shell has one too.", "Energies are from the Fermi level, and states are counted down to −12 eV, or −17 for Te 5s and Te 5p. A shell may have gaps between its marks, so its centre is a mean and needn't be a level. Weight in a distant band can pull a mark far out, and the centre too.", "Densities of states are of both spins, and are converged to about 5%, except beside narrow peaks and in dips. Those at the Fermi level are averaged over about 0.1 eV, so beside a steep edge they take in its tail.", "The rest of the states lies in shells that aren't named, such as most elements' outer s, or in no orbital, as between the atoms. Most metals' empty p shells aren't projected on, so their neighbours' counts and shares take in part of that weight.", "These states are calculated without spin–orbit coupling, which would split Te 5p.", "The remaining notes are on the crystal's structure and ground state.", "r²SCAN can give a metal moments that are too large, or that the real one lacks, and can choose the wrong order."], "values": {"filled_shells": {"Ni 3d": {"electrons_per_atom": 8.9, "centre_eV": -2.04, "lower_mark_eV": -3.8, "upper_mark_eV": -0.7}, "Rh 4d": {"electrons_per_atom": 8.4, "centre_eV": -2.82, "lower_mark_eV": -5.1, "upper_mark_eV": -1.1}, "Te 5s": {"electrons_per_atom": 1.8, "centre_eV": -12.08, "lower_mark_eV": -13.1, "upper_mark_eV": -7.8}, "Te 5p": {"electrons_per_atom": 4.1, "centre_eV": -3.93, "lower_mark_eV": -6.2, "upper_mark_eV": -1.0}}, "states_at_the_fermi_level_per_eV_per_atom": 0.31, "mean_states_per_eV_per_atom_in_ranges_from_the_fermi_level": {"−1.5 to 0 eV": 0.75, "−0.3 to 0 eV": 0.42, "0 to 0.3 eV": 0.39, "0 to 1.5 eV": 0.5}, "shares_at_the_fermi_level_percent": {"Te 5p": 47, "Ni 3d": 24, "Rh 4d": 21, "Te 5s": 4, "the rest": 4}, "states_at_the_fermi_level_per_eV_per_atom_of_its_element": {"Ni 3d": 0.52, "Rh 4d": 0.23, "Te 5s": 0.02, "Te 5p": 0.26}}, "structure": {"cell": {"a": 12.881, "b": 3.994, "c": 6.917, "beta": 121.46}, "sites": [["Ni", "2a", 0, 0, 0], ["Rh", "4i", 0.2571, 0, 0.2691], ["Te", "4i", 0.1229, 0, 0.4561], ["Te", "4i", 0.371, 0, 0.0323]], "relaxed_in": "r²SCAN", "starting_structure": "a calculated one from the Alexandria database"}, "ground_state": {"method": "r²SCAN", "program": "our DFT code", "energy_above_hull_meV_per_atom": 55, "magnetic_order": "antiferromagnetic"}, "notes_on_the_results": {"notes": ["Within 1.5 eV of the Fermi level the density of states, per eV and atom and averaged over about 0.1 eV, is highest (1.21) at the lower end of that range. Within 1.5 eV of the Fermi level it is lowest (0.30) at +0.05 eV.", "The remaining notes are on the crystal's structure and ground state.", "The crystal lies 55 meV per atom above another structure of this formula, one built by analogy with a form of NiRh₂S₄, in space group Fd-3m."]}, "run_times": {"this_property": ["Our DFT code, r²SCAN single point with density of states (14 atoms, 10×10×10 k-mesh, 17×17×17 k-mesh for the density of states, spin-polarised): 7.7 min on 16 vCPUs (AMD EPYC)."]}}